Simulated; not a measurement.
{"title": "Cl* + H* → HCl(g), at neighbouring atoms of two dimers in one row (Ge–Cl and Ge–H) on Ge(001)-2×1, with one Ga atom as the first atom's partner in its dimer", "sort": "recombinative desorption", "process": "epitaxy on Ge from the vapour, or its doping, pretreatment or contamination", "equation": "Cl* + H* → HCl(g)", "surface": "Ge(001)-2×1, with one Ga atom as the first atom's partner in its dimer: rows of dimers, eight to a cell. It is clean but for the reacting site. The site is neighbouring atoms of two dimers in one row (Ge and Ge), of which the first bears Cl and the second H. In the equation, * marks a group on the surface.", "series": [{"series": "recombinative desorption, as a guest atom changes (reaction: Cl* + H* → HCl(g); crystal: Ge; face: (001)-2×1; cover of the other sites: none; at neighbouring atoms of two dimers in one row (Ge–Cl and Ge–H))", "what_changes": "a guest atom", "here": "with one Ga atom as the first atom's partner in its dimer"}, {"series": "recombinative desorption, as the crystal changes (reaction: Cl* + H* → HCl(g); face: (001)-2×1; cover of the other sites: none; site: neighbouring atoms of two dimers in one row; a guest atom: with one Ga atom as the first atom's partner in its dimer)", "what_changes": "the crystal", "here": "Ge, at neighbouring atoms of two dimers in one row (Ge–Cl and Ge–H)"}, {"series": "recombinative desorption, as the reaction changes (crystal: Ge; face: (001)-2×1; cover of the other sites: none; site: neighbouring atoms of two dimers in one row; a guest atom: with one Ga atom as the first atom's partner in its dimer)", "what_changes": "the reaction", "here": "Cl* + H* → HCl(g), at neighbouring atoms of two dimers in one row (Ge–Cl and Ge–H)"}, {"series": "recombinative desorption, as the cover of the other sites changes (reaction: Cl* + H* → HCl(g); crystal: Ge; face: (001)-2×1; a guest atom: with one Ga atom as the first atom's partner in its dimer; at neighbouring atoms of two dimers in one row (Ge–Cl and Ge–H))", "what_changes": "the cover of the other sites", "here": "none"}], "method": {"slab": "The slab has 7 atomic layers, and was built at the bulk's r²SCAN+rVV10 lattice constants. Its lowest two layers are held, as is the underside's ending of H. The top's reconstruction and cover were chosen, and weren't tested against others. For this record DFT relaxed all but the 64 held atoms of the slab's 146 (GaGe₁₁₁H₃₃Cl), in a periodic cell of 16.00 by 16.00 Å at 90° (2.56 nm²) that is 25 Å high.", "dft": "Plane-wave PAW DFT in our DFT code, with a cutoff of 510 eV (around which the plane waves fade out), the single k-point (0.25, 0.25), Gaussian smearing of 0.02 eV and a dipole correction. Each gas is one molecule in a box, at the same cutoff. Structures were converged on r²SCAN+rVV10's own forces, to 0.03 eV/Å unless a doubt says otherwise, by our optimiser, in which a learned potential only chooses the next point. Each energy is then a single point with a search for lower electronic states, magnetic ones included. The values in HSE06-D3(BJ), rev-vdW-DF2 and RPBE are such single points on r²SCAN+rVV10's structures, and not those methods' own minima or saddles. RPBE has no dispersion term, so can put a state that dispersion binds, as it does a large adsorbed molecule, far too high.", "search": "Paths were searched with the potential PET-MAD (PET-MAD-S 1.6, learned from r²SCAN without spin), with D3(BJ) added. From 1 choice of reacting atoms it relaxed 95 poses with the bonds half made, tried to climb from 1 of them to saddles, and drove the bonds from 10 other starts, and found 11 paths, repeats included. One of the lowest paths was then tried in DFT. Each saddle has a negative curvature in DFT, and was followed down on both sides. A lower path, or another reaction altogether, may exist.", "zero_point_terms": "They are harmonic, from the vibrations of 9 atoms at and around the reacting bonds, with all the others held. Each is for r²SCAN+rVV10's own states, and needn't suit a method whose value is between others.", "warnings": "The optimiser's points go through the program's interface for dynamics, which can warn of a trajectory's energy whenever the search jumps to an unrelated structure. A real change of electronic state at a given structure shows against its single point, and is then listed as a doubt."}, "known_errors": ["This sort of step missed our check against measurements. Against 6 measured barriers to the desorption of H₂ from Si, Ge and diamond, and of HCl and HBr from Ge, with zero-point terms added and the lowest of our mechanisms for each, r²SCAN+rVV10 was off by 0.33 eV on average (15% of their mean size), and too high in 4. On the same structures the error was 0.34 eV (15%) in HSE06-D3(BJ), 0.43 eV (19%) in rev-vdW-DF2, 0.49 eV (21%) in RPBE. Of 8 differences over 0.3 eV between those cases, r²SCAN+rVV10 had the right sign in 8, and was off by 0.63 eV (39%) on average. Most of the references rest on desorption peaks with an assumed prefactor, and are uncertain by about 15%. The largest misses, on diamond, are each for one mechanism. ", "In 94 random steps of this kind, a second search with two to four times the tries found a path more than 0.1 eV lower, or one with no barrier, in 6, where barriers averaged 1.0 eV. Six slower ones hadn't ended, and neither search can find a mechanism that wasn't among its routes.", "On our structures, mostly of non-metals, VASP's single points repeated 133 of r²SCAN+rVV10's barriers to 0.008 eV on average (1% of their mean size), and 159 reaction energies to 0.012 eV (1%). A finer k-mesh moved such values by under 0.01 eV on average (under 1%), and by 0.17 eV at most.", "Energies are electronic ones, extrapolated to no smearing, with no zero-point, thermal or entropy terms and no spin–orbit coupling. They hold for this slab and coverage, and the slab's size wasn't varied for this case."], "doubts": ["Some of these results are doubtful; see the notes after them."], "reacting_bonds": {"site_and_mechanism": "the two groups join and leave", "bonds_to_form": ["Cl146–H145"], "bonds_to_break": ["Ge15–H145"], "bonds_free_to_break_or_stay": ["Ge11–Cl146"]}, "outcome": "One saddle was found on the path.", "values": [{"quantity": "barrier", "definition": "The energy of the saddle less that of the surface before the step.", "eV": {"r²SCAN+rVV10": 1.89, "HSE06-D3(BJ)": 1.85, "rev-vdW-DF2": 1.55, "RPBE": 1.56}, "agreement": "The slab's 3 methods with dispersion span 0.34 eV, or 18% of r²SCAN+rVV10's value.", "zero_point_term_to_add_eV": {"r²SCAN+rVV10": -0.04}}, {"quantity": "reverse barrier", "definition": "The energy of the saddle less that of the path's end.", "eV": {"r²SCAN+rVV10": 0.09, "HSE06-D3(BJ)": 0.08, "rev-vdW-DF2": 0.08, "RPBE": 0.05}, "agreement": "The slab's 3 methods with dispersion span 0.01 eV.", "zero_point_term_to_add_eV": {"r²SCAN+rVV10": -0.01}}, {"quantity": "reaction energy", "definition": "The energy of the products apart less that of the surface before the step. It's negative where the step releases energy. The surface after is the lowest of 3 relaxed forms.", "eV": {"r²SCAN+rVV10": 1.87, "HSE06-D3(BJ)": 1.85, "rev-vdW-DF2": 1.49, "RPBE": 1.22}, "agreement": "The slab's 3 methods with dispersion agree on the sign, and span 0.38 eV, or 20% of r²SCAN+rVV10's value. RPBE, without dispersion, has the same sign as r²SCAN+rVV10.", "zero_point_term_to_add_eV": {"r²SCAN+rVV10": -0.06}}, {"quantity": "reaction energy before anything leaves", "definition": "The energy of the path's end less that of the surface before the step.", "eV": {"r²SCAN+rVV10": 1.8, "HSE06-D3(BJ)": 1.77, "rev-vdW-DF2": 1.47, "RPBE": 1.51}, "agreement": "The slab's 3 methods with dispersion agree on the sign, and span 0.33 eV, or 18% of r²SCAN+rVV10's value. RPBE, without dispersion, has the same sign as r²SCAN+rVV10.", "zero_point_term_to_add_eV": {"r²SCAN+rVV10": -0.03}}, {"quantity": "desorption energy of what leaves", "definition": "The energy of the products apart less that of the path's end. It includes the surface's relaxation afterwards, and no barrier to it was searched for.", "eV": {"r²SCAN+rVV10": 0.08, "HSE06-D3(BJ)": 0.07, "rev-vdW-DF2": 0.02, "RPBE": -0.28}, "agreement": "The slab's 3 methods with dispersion agree on the sign, and span 0.06 eV. RPBE, without dispersion, has the opposite sign to r²SCAN+rVV10.", "zero_point_term_to_add_eV": {"r²SCAN+rVV10": -0.02}}], "rate_constants": {"about": "log₁₀ of rates in s⁻¹ over one saddle at one site, by harmonic transition-state theory. Each takes its method's energies, and r²SCAN+rVV10's quantum vibrations of the atoms that the zero-point terms cover, with those under 50 cm⁻¹ raised to that. The spread is that of the methods with dispersion. It isn't the whole error, since tunnelling, other paths, anharmonic motion and the other atoms' entropy are left out. None is given where a barrier is too low for the theory, or from a molecule that the method binds by under 3kT. They haven't been checked against measurements, and aren't rates of growth or etching.", "tables": [{"of": "From the surface before the step over the saddle.", "rates": [{"celsius": 300, "log10_per_second": {"r²SCAN+rVV10": -2.5, "HSE06-D3(BJ)": -2.2, "rev-vdW-DF2": 0.5, "RPBE": 0.5}, "spread_in_decades": 3.0}, {"celsius": 400, "log10_per_second": {"r²SCAN+rVV10": 0.0, "HSE06-D3(BJ)": 0.3, "rev-vdW-DF2": 2.6, "RPBE": 2.5}, "spread_in_decades": 2.6}, {"celsius": 500, "log10_per_second": {"r²SCAN+rVV10": 1.8, "HSE06-D3(BJ)": 2.1, "rev-vdW-DF2": 4.1, "RPBE": 4.0}, "spread_in_decades": 2.3}]}]}, "states": {"about": "All of these are r²SCAN+rVV10's, unless a key names another method. An atom's number is its place in the cell, and a bonded neighbour is any atom within about 1.3 times the sum of the covalent radii, which at a saddle can be a mere contact. Energies count from the surface before the step, with any arriving gas far away. An imaginary wavenumber is from DFT's curvature along a direction that the optimiser's model gave, so its size is a lower limit. Stiff vibrations are the harmonic ones above 1300 cm⁻¹, of the atoms around the reacting bonds alone. Bader's charges are left out where their basins were doubtful, and on a slab with covalent bonds between like atoms, where their signs can mislead. Löwdin's are on another scale, and are too positive by the electrons that their orbitals miss, as their mean shows. Atoms' moments are Hirshfeld's. A slab's gap and edges are those of the whole thin slab at its k-points, surface states and underside included, so they aren't the material's own. Those points omit Γ, so they can overstate even the slab's gap, and serve only to compare states. Where a molecule has no bound empty level, its LUMO is a state of its box. The dipole is the whole cell's, and is positive where its positive end is on top.", "in_order": [{"state": "the surface before the step", "is": "a minimum", "energy_eV": 0.0, "lengths_Å": {"Cl146–H145": 4.06, "Ge15–H145": 1.54, "Ge11–Cl146": 2.19}, "stiff_vibrations_per_cm": [2064], "bonded_neighbours_Å": {"Ge11": "Cl146 2.19, Ge27 2.45, Ge23 2.45, Ga12 2.49", "Ge15": "H145 1.54, Ge27 2.45, Ge31 2.45, Ge16 2.51", "H145": "Ge15 1.54", "Cl146": "Ge11 2.19"}, "loewdin_charges_e": {"Ge11": 0.27, "Ge15": 0.12, "H145": -0.01, "Cl146": -0.27, "mean of all atoms": 0.03}, "moments_muB": {"cell": 1.0, "Ge16": 0.52}, "gap_eV": {"r²SCAN+rVV10": 0.63, "HSE06-D3(BJ)": 0.97}, "band_edges_from_the_vacuum_eV": {"r²SCAN+rVV10": {"highest_filled": -5.09, "lowest_empty": -4.46}, "HSE06-D3(BJ)": {"highest_filled": -5.18, "lowest_empty": -4.21}}, "dipole_e_Å": -0.22}, {"state": "the path's start", "is": "a minimum", "energy_eV": 0.0, "lengths_Å": {"Cl146–H145": 4.05, "Ge15–H145": 1.54, "Ge11–Cl146": 2.19}}, {"state": "the saddle", "is": "a saddle", "energy_eV": 1.89, "lengths_Å": {"Cl146–H145": 1.3, "Ge15–H145": 2.72, "Ge11–Cl146": 3.69}, "angles_deg": {"Ge15–H145–Cl146": 161, "Ge11–Cl146–H145": 77}, "imaginary_wavenumber_per_cm": 44, "stiff_vibrations_per_cm": [2679], "bonded_neighbours_Å": {"Ge11": "Ge27 2.41, Ge23 2.41, Ga12 2.47", "Ge15": "Ge31 2.52, Ge27 2.52, Ge16 2.60", "H145": "Cl146 1.30", "Cl146": "H145 1.30"}, "loewdin_charges_e": {"Ge11": 0.15, "Ge15": -0.13, "H145": 0.25, "Cl146": -0.14, "mean of all atoms": 0.03}, "moments_muB": {"cell": 1.0, "Ge16": 0.52}, "gap_eV": {"r²SCAN+rVV10": 0.44, "HSE06-D3(BJ)": 0.73}, "dipole_e_Å": -0.11}, {"state": "the path's end", "is": "a minimum", "energy_eV": 1.8, "lengths_Å": {"Cl146–H145": 1.32, "Ge15–H145": 3.73, "Ge11–Cl146": 4.06}, "stiff_vibrations_per_cm": [2302], "bonded_neighbours_Å": {"Ge11": "Ge23 2.41, Ge27 2.41, Ga12 2.49", "Ge15": "Ge31 2.53, Ge27 2.53, Ge16 2.60", "H145": "Cl146 1.32", "Cl146": "H145 1.32, Ga12 2.75"}, "loewdin_charges_e": {"Ge11": 0.14, "Ge15": -0.08, "H145": 0.24, "Cl146": -0.07, "mean of all atoms": 0.03}, "moments_muB": {"cell": 1.0, "Ge16": 0.49}, "gap_eV": {"r²SCAN+rVV10": 0.55, "HSE06-D3(BJ)": 0.85}, "dipole_e_Å": -0.01, "other_bonds_since_the_reactants": "Ga12–Cl146 formed"}, {"state": "the surface after the step", "is": "a minimum", "bonded_neighbours_Å": {"Ge11": "Ga12 2.46, Ge27 2.46, Ge23 2.46", "Ge15": "Ge16 2.52, Ge31 2.52, Ge27 2.53"}, "loewdin_charges_e": {"Ge11": -0.01, "Ge15": -0.09, "mean of all atoms": 0.03}, "moments_muB": {"cell": 1.0, "Ge11": 0.51}, "gap_eV": {"r²SCAN+rVV10": 0.58, "HSE06-D3(BJ)": 0.91}, "band_edges_from_the_vacuum_eV": {"r²SCAN+rVV10": {"highest_filled": -4.94, "lowest_empty": -4.36}, "HSE06-D3(BJ)": {"highest_filled": -5.02, "lowest_empty": -4.11}}, "dipole_e_Å": -0.05}, {"state": "the leaving gas", "is": "a molecule of HCl", "lengths_Å": {"Cl146–H145": 1.28}, "stiff_vibrations_per_cm": [2973], "bonded_neighbours_Å": {"H145": "Cl146 1.28", "Cl146": "H145 1.28"}, "loewdin_charges_e": {"H145": 0.28, "Cl146": -0.19, "mean of all atoms": 0.05}, "homo_lumo_gap_eV": {"r²SCAN+rVV10": 7.77, "HSE06-D3(BJ)": 8.29}}]}, "structures": {"about": "Positions in Å of the reacting groups and the atoms that hold them, with the vacuum along +z. The slab is periodic in its plane, so two bonded atoms may be printed a cell apart. The minima and saddles are r²SCAN+rVV10's.", "the path's start": "Ge11 8.62 7.96 15.29; Ga12 11.10 8.01 15.02; Ge15 8.77 11.99 15.34; Ge16 11.28 12.07 15.35; Ge23 8.07 5.87 14.13; Ge27 8.06 10.02 14.07; Ge31 8.08 13.98 14.08; H145 8.20 12.03 16.77; Cl146 7.88 8.03 17.35", "the saddle": "Ge11 8.71 8.00 14.89; Ga12 11.18 8.05 14.98; Ge15 8.61 12.00 15.77; Ge16 11.18 12.09 15.35; Ge23 8.03 5.82 14.10; Ge27 8.04 10.18 14.11; Ge31 8.11 13.86 14.15; H145 9.93 10.29 17.42; Cl146 10.34 9.19 17.98", "the path's end": "Ge11 8.73 7.99 14.92; Ga12 11.21 8.04 15.05; Ge15 8.60 11.98 15.79; Ge16 11.16 12.01 15.33; Ge23 8.04 5.83 14.11; Ge27 8.05 10.17 14.11; Ge31 8.10 13.83 14.15; H145 11.59 10.15 17.05; Cl146 11.62 8.95 17.60"}, "notes_on_the_results": {"doubts": ["At the saddle none of the step's own bonds is clearly forming or breaking: each is either well beyond a bond's length or little changed by the unstable mode, in which H145 moves most. So it's either a very loose saddle or that of another motion on the way, such as a group's turning. Values that rest on it are this path's, and a better path may lie lower."]}, "run_times": ["relaxations with the learned potential PET-MAD and D3(BJ) (146 atoms): 51 s on 8 vCPUs (AMD EPYC).", "a run of our DFT code that needed more memory, 11 runs (144 to 146 atoms): 392 to 1,910 s each on 16 vCPUs (AMD EPYC, Intel Xeon).", "r²SCAN+rVV10 relaxation in our DFT code, with the learned potential PET-MAD choosing the steps, 6 runs (144 to 146 atoms): 376 to 1,248 s each on 32 vCPUs (AMD EPYC, Intel Xeon).", "r²SCAN+rVV10 single point in our DFT code, with a search for lower electronic states, 9 runs (144 to 146 atoms): 325 to 1,392 s each on 16 vCPUs (AMD EPYC, AMD EPYC 9755, Intel Xeon).", "search for the step's paths with the learned potential PET-MAD and D3(BJ) (146 atoms): 1,439 s on 16 vCPUs (AMD EPYC).", "r²SCAN+rVV10 search for saddles and their ends in our DFT code, with the learned potential PET-MAD choosing the steps (146 atoms): 2,618 s on 32 vCPUs (Intel Xeon).", "r²SCAN+rVV10 relaxation of a molecule in our DFT code, with the learned potential PET-MAD choosing the steps (2 atoms): 21 s on 8 vCPUs (Intel Xeon).", "r²SCAN+rVV10 single point of a molecule in our DFT code, with a search for lower electronic states (2 atoms): 16 s on 8 vCPUs (AMD EPYC 9755).", "rev-vdW-DF2 single point of a molecule in our DFT code, with a search for lower electronic states (2 atoms): 24 s on 8 vCPUs (Intel Xeon).", "RPBE single point of a molecule in our DFT code, with a search for lower electronic states (2 atoms): 7 s on 8 vCPUs (AMD EPYC 9755).", "HSE06-D3(BJ) single point of a molecule in our DFT code, with a search for lower electronic states (2 atoms): 17 s on 8 vCPUs (AMD EPYC 9755).", "rev-vdW-DF2 single point in our DFT code, with a search for lower electronic states (146 atoms): 419 s on 16 vCPUs (Intel Xeon).", "RPBE single point in our DFT code, with a search for lower electronic states (146 atoms): 196 s on 16 vCPUs (AMD EPYC).", "HSE06-D3(BJ) single point in our DFT code, with a search for lower electronic states (146 atoms): 38 s on one H100.", "rev-vdW-DF2 single points on 3 structures in our DFT code, with a search for lower electronic states (146 atoms): 871 s on 16 vCPUs (AMD EPYC).", "RPBE single points on 3 structures in our DFT code, with a search for lower electronic states (146 atoms): 1,500 s on 16 vCPUs (Intel Xeon).", "HSE06-D3(BJ) single points on 3 structures in our DFT code, with a search for lower electronic states (146 atoms): 118 s on one H100.", "r²SCAN+rVV10 force constants by finite differences in our DFT code, 4 runs (144 to 146 atoms): 1,671 to 5,162 s each on 32 vCPUs (AMD EPYC, AMD EPYC 9755, Intel Xeon).", "r²SCAN+rVV10 force constants by finite differences in our DFT code (2 atoms): 35 s on 8 vCPUs (AMD EPYC 9755)."]}